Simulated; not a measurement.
{"formula": "Ni2PtSb", "space_group": "P4/mmm", "property": "electric field gradients and quadrupole couplings", "method": {"name": "r²SCAN", "program": "our DFT code", "known_error": "These runs use our DFT code's usual PAW data, as the ground state did."}, "notes": ["The gradients are for atoms at rest. Vzz is the tensor's principal value of largest size. A coupling is the size of eQVzz/h, for the isotope's tabulated quadrupole moment Q (Stone, IAEA, INDC(NDS)-0833, 2021).", "Spin–orbit coupling is left out, which can move the gradients at and beside Pt and Sb. In our tests it moved some heavy elements' by next to nothing, and Bi's in Bi₂Se₃ by over half.", "We haven't compared a gradient at Pt with measurement, so the known error doesn't cover it.", "The gradients are those of the magnetic state, whose order, uneven filling of the orbitals or slight distortion can give a site a gradient or an asymmetry that the structure's symmetry forbids. Where it makes a site's atoms differ, the largest is given. An NQR line leaves out the hyperfine field of that order, which would split it."], "caution": "Some of these results are doubtful; see the notes after them.", "values": {"sites": {"Ni": {"Vzz_1e21_V_per_m2": -5.25, "asymmetry": 0.33, "isotope": "61Ni", "quadrupole_coupling_size_MHz": 20.5, "highest_NQR_line_MHz": 10.5}, "Pt": {"Vzz_1e21_V_per_m2": -17.8, "asymmetry": 0.01, "Vzz_axis": "along c"}, "Sb": {"Vzz_1e21_V_per_m2": -2.48, "asymmetry": 0.28, "isotope": "121Sb", "quadrupole_coupling_size_MHz": 32.5, "highest_NQR_line_MHz": 9.61}}}, "structure": {"cell": {"a": 3.92, "c": 3.64}, "sites": [["Ni", "2e", 0, 0.5, 0.5], ["Pt", "1a", 0, 0, 0], ["Sb", "1c", 0.5, 0.5, 0]], "relaxed_in": "r²SCAN", "starting_structure": "a calculated one from the Alexandria database"}, "ground_state": {"method": "r²SCAN", "program": "our DFT code", "energy_above_hull_meV_per_atom": 101, "magnetic_order": "antiferromagnetic", "kind_of_order_is_decided_in_this_method": false}, "notes_on_the_results": {"notes": ["By Löwdin's projections in our DFT code, Pt's d orbitals hold 9.10 electrons, and dxy + dx²−y² − (dxz + dyz)/2 − dz² is −0.06, with z along the axis of Vzz. These counts move charge from anions to cations, so they compare only between sites with like neighbours, and to about 0.03 electron. A positive imbalance makes Vzz more positive, but uneven p orbitals, which aren't counted, often outweigh it.", "The gradient at Pt is what is left of large parts that cancel.", "The gradient at Ni is less sure than the known error says. In our repeats of gradients over 0.3 × 10²¹ V/m² that passed our other checks, our DFT code's and VASP's sizes differed by over a quarter at 17 of 48 sites of Ni, against 4% of the sites of most other elements.", "At Ni and Sb, a coarser mesh of k-points may change the gradient by up to a quarter, or by 0.04 × 10²¹ V/m² where it is small.", "The remaining notes are on the crystal's structure and ground state.", "The magnetic order is undecided, since the lowest states are too close to rank with confidence. Only some starts reach its moments, and DFT often gives such a metal moments that the real one lacks, so this one's may not be real."]}, "run_times": {"this_property": ["Our DFT code, r²SCAN single point with electric field gradients (8 atoms, 15×15×15 k-mesh, spin-polarised): 2.4 min on 16 vCPUs (Intel Xeon).", "Our DFT code, r²SCAN single point with electric field gradients on a coarser k-mesh as a check (8 atoms, 1,536 k-points, spin-polarised): 2.8 min on 4 vCPUs (Intel Xeon).", "Our DFT code, r²SCAN single point (8 atoms, 2,025 k-points, spin-polarised): 43 s on 16 vCPUs (AMD EPYC).", "Together these used 62 vCPU-minutes."]}}